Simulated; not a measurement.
{"formula": "BaSrNF", "space_group": "R3m", "property": "band gap", "method": {"name": "HSE06, without phonons or spin–orbit coupling, but for the values that name the coupling", "program": "dft", "known_error": "In our tests on 150 semiconductors to which it gave 1 to 4 eV, HSE06 missed the measured gap by 0.3 eV on average, and was up to about 1 eV too narrow in ionic ones."}, "notes": ["HSE06's band edges were sought on its k-mesh, at points where the ground state's bands lie at or near their edges, and where its own levels pointed to a narrower gap. So a place that symmetry doesn't fix is usually taken from those bands, and is only rough.", "Coordinates of k are in the reciprocal axes of the conventional cell."], "structure": {"cell": {"a": 3.795, "c": 19.904}, "sites": [["Ba", "3a", 0, 0, 0], ["Sr", "3a", 0, 0, 0.1864], ["N", "3a", 0, 0, 0.5921], ["F", "3a", 0, 0, 0.776]], "relaxed_in": "r²SCAN", "starting_structure": "a calculated one from the Alexandria database"}, "values": {"band_gap_eV": 2.81, "gap_type": "indirect", "valence_top_at": "near k = (0.33, 0.33, 0)", "conduction_bottom_at": "Γ", "least_direct_gap_eV": 2.98, "least_direct_gap_at": "zone-boundary point k = (0, 0.5, 1)", "band_gap_with_spin_orbit_eV": 2.78}, "ground_state": {"method": "r²SCAN", "program": "dft", "energy_above_hull_meV_per_atom": 16, "band_gap_eV": 2.24, "magnetic_order": "none"}, "notes_on_the_results": {"notes": ["The gap with spin–orbit coupling is HSE06's, less the 0.03 eV that the coupling takes from the gap in r²SCAN on this structure."]}, "run_times": {"this_property": ["HSE06 single point with band energies (4 atoms, 108 k-points, bands at 4 k-points): 14 s on 16 vCPUs (AMD EPYC).", "r²SCAN+SOC single point with band energies (4 atoms, 108 k-points, with a search for the band edges over many further k-points): 20 s on 4 vCPUs (AMD EPYC).", "Together these used 5.1 vCPU-minutes.", "Of these, the runs added for a study of the band edges with spin–orbit coupling (methods run: r²SCAN+SOC) used 80 vCPU-seconds.", "A calculation may also rest on runs that weren't added for it."]}}